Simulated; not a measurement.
{"formula": "CaLa3Ga2", "space_group": "Pmc2_1", "property": "magnetic moments under pressure", "method": {"name": "r²SCAN, from cells of slightly less and more volume with the shape and atoms relaxed, at 0 K", "program": "dft", "known_error": "In our tests of r²SCAN on three strongly magnetic metals, the net moment's fall with pressure was within 12% of the measured one in two of them, but three times too small in YFe₂, and in 29 crystals whose d ln m/d ln V was 1 or more, another meta-GGA found no magnetic order in half, and typically differed by a factor of two in the rest."}, "caution": "Some of these results are doubtful; see the notes after them.", "structure": {"cell": {"a": 5.294, "b": 9.611, "c": 6.943}, "sites": [["Ca", "2a", 0, 0.0421, 0], ["La", "2a", 0, 0.3282, 0.3025], ["La", "2b", 0.5, 0.1671, 0.7175], ["La", "2b", 0.5, 0.4503, 0.0163], ["Ga", "2a", 0, 0.3426, 0.7777], ["Ga", "2b", 0.5, 0.1531, 0.2462]], "relaxed_in": "r²SCAN", "starting_structure": "a calculated one from the Alexandria database"}, "values": {"log_moment_slope_with_log_volume": 8.18, "hydrostatic_bulk_modulus_GPa": 37.6}, "ground_state": {"method": "r²SCAN", "program": "dft", "energy_above_hull_meV_per_atom": 27, "magnetic_order": "ferromagnetic"}, "notes_on_the_results": {"notes": ["With 2% less and more volume (steps of 0.02 in ln V), and the shape and atoms relaxed, in the same magnetic order, the pressure changes by +0.78 and −0.73 GPa, which is a bulk modulus of 37.6 GPa. Each 1% of volume changes a by 0.24%, b by 0.32% and c by 0.45%.", "The integral of the spin density's size, which is 0.15 μB per atom, changes by −19.93% when squeezed and by +12.80% when stretched, so d ln m/d ln V is 8.18. The net moment changes by −0.131 and +0.076 μB per formula unit.", "Its elastic constants didn't settle whether the structure is mechanically stable, and these results are for it with its symmetry kept.", "The remaining notes are on the crystal's structure and ground state.", "DFT often gives a metal weak moments that the real one lacks, so this one's may not be real."]}, "run_times": {"this_property": ["r²SCAN relaxation in a fixed cell, 8 runs (12 atoms, 280 k-points, spin-polarised): from 2.2 min (2 steps) to 8.1 min (6 steps) on 16 vCPUs (Intel Xeon), summing to 35 min."]}}